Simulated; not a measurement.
{"formula": "K4AcNp3O12", "space_group": "C2/m", "property": "magnetic ground state among collinear orders", "method": {"name": "r²SCAN+U (U = 1 eV on Np)", "program": "dft", "known_error": "Our tests don't give its error for the magnetic order of a compound of Np or Pu, and it can choose the wrong order, or give one to a crystal that really has none."}, "notes": ["The moments are spins alone, and a site's is that within a sphere whose radius is about 0.4 of its atom's shortest bond.", "A label such as Np2 counts that element's sites, in the structure's order.", "The values with spin–orbit coupling rest on a further run, with no atom moved and the spins started along c. All the others leave it out. A small change in an actinide's spin doesn't show that the coupling matters little.", "The moments on neptunium are the spins alone, without the orbital moment, which opposes the spin and is usually as large or larger. The real moments on neptunium, and their order, may be quite different, or they may vanish.", "With spin–orbit coupling a gap in r²SCAN+U is usually too narrow, so it needn't be nearer the real one than the gap without.", "With a U, an order of the f orbitals can distort a crystal far more than it really does."], "caution": "Some of these results are doubtful; see the notes after them.", "structure": {"cell": {"a": 8.676, "b": 12.355, "c": 7.545, "beta": 125.06}, "sites": [["K", "2a", 0, 0, 0], ["K", "2b", 0, 0.5, 0], ["K", "4f", 0.25, 0.25, 0.5], ["Ac", "2c", 0, 0, 0.5], ["Np", "2d", 0, 0.5, 0.5], ["Np", "4e", 0.25, 0.25, 0], ["O", "4g", 0, 0.2295, 0], ["O", "4i", 0.2562, 0, 0.4557], ["O", "8j", 0.1102, 0.3692, 0.7605], ["O", "8j", 0.1591, 0.1382, 0.7743]], "relaxed_in": "r²SCAN+U (U = 1 eV on Np)", "starting_structure": "a calculated one from the Alexandria database"}, "values": {"magnetic_order": "antiferromagnetic", "kind_of_order_is_decided_in_this_method": true, "net_moment_μB_per_formula_unit": 0.0, "site_moments_μB": {"Np2": [1.03, -1.03], "Np1": [1.66, -1.66], "O3": [0.06, -0.06], "O4": [0.05, -0.05], "O2": [0.09, -0.09]}, "with_spin_orbit": {"sizes_of_spin_moments_μB": {"Np": {"from": 0.96, "to": 1.53}}}, "without_it_on_the_same_k_points": {"sizes_of_spin_moments_μB": {"Np": {"from": 1.03, "to": 1.66}}}, "list_of_orders_from_another_structure_or_filling": [{"order": "the ground state's order (spins opposed in 1/3 of the Np–Np pairs at 4.37 Å)", "energy_meV_per_magnetic_atom": -10.4}, {"order": "spins opposed in 2/3 of the Np–Np pairs at 4.37 Å", "energy_meV_per_magnetic_atom": -2.7}, {"order": "parallel spins", "energy_meV_per_magnetic_atom": 0}, {"order": "spins opposed in all of the Np–Np pairs at 4.37 Å", "energy_meV_per_magnetic_atom": 100}]}, "ground_state": {"method": "r²SCAN+U", "program": "dft", "energy_above_hull_meV_per_atom": 35}, "notes_on_the_results": {"notes": ["By their coarse meshes of k-points, the list's energies can be several meV off.", "The runs in the list of orders had another structure, spin state or filling of the orbitals than the ground state, so their energies don't measure the coupling of its spins.", "The crystal's relaxation began in space group Im-3m with 20 atoms in the primitive cell, and didn't keep that symmetry.", "Spins are opposed in all of the Np2–Np2 pairs at 4.34 Å and in none of the Np1–Np2 pairs at 4.37 Å. The pairs that O bridges at over 140° are Np–O–Np at 4.34 Å (167°), all opposed; and Np–O–Np at 4.37 Å (171°), all parallel.", "This is the lowest state found from five collinear starts. The list's distances and energies, per Np, are from rougher runs with fewer k-points, on the structure to which parallel spins first relaxed. With the two compared states relaxed and with the full k-points, this state lies 4.4 meV per Np below parallel spins. The list leaves out the state without moments, which lies at +766. In the list, the states at 0 and +100 are metals.", "Parallel spins gain 125 meV per Np by a distortion that changes the crystal's symmetry, to which an opposed order led, and the comparison allows for that. Much of that gain may come from another filling of the f orbitals, and not from the atoms' moves.", "The electrons with a U may settle in several states, and this is the lowest that a search found in this cell. The orbitals with a U have less symmetry than the starting structure, and the atoms were free to follow. A run that starts from free atoms' orbitals, with high parallel spins, ends instead in a metal. That lies 7 meV per atom above the lowest state that a search of the orbitals finds, with both on a starting guess that a learned potential had relaxed and DFT hadn't.", "The ground state's band edges weren't searched for again with spin–orbit coupling, so its gap with that may be too wide."]}}